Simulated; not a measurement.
{"formula": "Mg3MoN4", "space_group": "Pmn2_1", "property": "vacancy", "of": {"defect": "Mo vacancy", "charge": 0}, "method": {"name": "r²SCAN supercell, relaxed in a fixed cell", "program": "dft", "known_error": "In 25 pure metals the vacancy's energy was 0.3 eV from the measured one on average and up to 1.1 eV off, and five vacancies other than O's in compounds with a gap were 0.2 to 1.1 eV too low; no alloy or metallic compound was checked, and of magnetic compounds only two oxides, whose O vacancies were 0.3 and 0.9 eV too high."}, "notes": ["It is in a supercell of 64 atoms that repeats every 10.3 Å.", "In the compound the chemical potential of Mo is at most its element's, and wherever it is lower, the vacancy costs less by as much.", "Only the neutral defect was calculated, though in a crystal with a gap a charged one may cost less.", "The remaining notes are on the crystal's structure and ground state.", "The gap in r²SCAN is typically 20 to 30% too narrow, by our tests."], "caution": "The crystal's structure or ground state is in some doubt; see the notes after the results.", "values": {"formation_energy_with_its_atom_put_in_its_element_eV": 8.75, "the_same_with_no_atom_moved_eV": 15.16, "element_as": "bcc Mo (space group Im-3m)", "change_of_net_moment_muB": 0.0}, "structure": {"cell": {"a": 6.726, "b": 5.816, "c": 5.229}, "sites": [["Mg", "2a", 0, 0.1612, 0], ["Mg", "4b", 0.2476, 0.3309, 0.4993], ["Mo", "2a", 0, 0.8293, 0.4906], ["N", "2a", 0, 0.1351, 0.5969], ["N", "2a", 0, 0.8266, 0.1381], ["N", "4b", 0.2305, 0.6774, 0.5976]], "relaxed_in": "r²SCAN", "starting_structure": "a calculated one from the Materials Project"}, "ground_state": {"method": "r²SCAN", "program": "dft", "energy_above_hull_meV_per_atom": 0, "magnetic_order": "none"}, "notes_on_the_results": {"notes": ["Relaxing moves the nearest atoms: 4 N by 0.33 to 1.21 Å inwards. That counts only the distance from the site, and the whole move is up to 2.53 Å. The distances that shorten by 0.4 Å or more, to under 3.6 Å, are 2 N–N from 3.03 to 1.35 Å, 1 N–N from 3.10 to 1.37 Å, 2 Mg–N from 5.02 to 2.85 Å, 2 Mg–N from 4.50 to 2.86 Å, 4 Mg–N from 3.84 to 3.24 Å, 3 N–N from 3.02 to 2.35 Å and 3 more, which may include new bonds.", "The crystal's gap in r²SCAN is 3.45 eV, and the vacancy leaves 2.0 electrons in it, about 0.6 eV above the valence band, and 2.0 electrons in it, about 1.9 eV above the valence band, and 2.0 empty states in it, about 3.1 eV above the valence band.", "A learned potential (PET-OMat) gave DFT its first guess. It also pushed the atoms around this vacancy to look for other minima, and the lowest that it reached in that way led DFT to the form that counts. Such a search can miss a still lower one. Nine further starting structures for DFT had a new bond or two between the vacancy's anions, or one anion moved into the empty site. Those gave no clearly lower form. Also relaxed: the same site from a starting structure with an anion in the empty site, 0.08 eV higher (its largest move is N's 2.55 Å, its shortest new contact is N–N at 1.34 Å and its highest filled level lies about 2.0 eV above the valence band); the same site from a starting structure with bonded anions, 0.38 eV higher (its largest move is N's 2.70 Å, its shortest new contact is N–N at 1.31 Å and its highest filled level lies about 2.0 eV above the valence band); the same site from a starting structure with bonded anions, 0.59 eV higher (its largest move is N's 1.92 Å, its shortest new contact is N–N at 1.32 Å and its highest filled level lies about 1.5 eV above the valence band); the same site from a starting structure with bonded anions, 0.89 eV higher; the same site from the undistorted crystal, 1.35 eV higher; the same site from a starting structure with bonded anions, 1.49 eV higher; the same site from a starting structure with bonded anions, 2.30 eV higher; the same site from a starting structure with bonded anions, 3.30 eV higher.", "The remaining notes are on the crystal's structure and ground state.", "Learned potentials relaxed some other structures of this formula and put them higher, and DFT didn't calculate them, so one may still be lower."]}, "run_times": {"this_property": ["The learned potential PET-OMat, relaxations of a supercell with a vacancy (63 atoms, 1 defect position): 68 s on 16 vCPUs (AMD EPYC).", "r²SCAN relaxation in a fixed cell, 13 runs (2×2×2 k-mesh): from 27 s (63 atoms, 6 steps) to 1.9 min (63 atoms, 15 steps) on 16 vCPUs (Intel Xeon), summing to 15 min.", "r²SCAN single point, 26 runs (63 atoms): from 14 s (2×2×2 k-mesh, spin-polarised) to 62 s (3×3×3 k-mesh) on 16 vCPUs, summing to 15 min.", "r²SCAN single point (63 atoms, 2×2×2 k-mesh): 57 s on 4 vCPUs (Intel Xeon).", "r²SCAN single point, 3 runs: from 4 s (16 atoms, 32 k-points) to 2.7 min (63 atoms, 2×2×2 k-mesh, spin-polarised) on 4 vCPUs (Intel Xeon), summing to 2.9 min.", "Together these used 8.6 vCPU-hours.", "Its runs, timed or not, include those on the perfect crystal, but not any shared ones behind its element's energy."]}}